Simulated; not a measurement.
{"formula": "ZrTiNb14", "space_group": "Cmmm", "property": "relaxed structure and formation energy", "method": {"name": "r²SCAN", "program": "dft", "known_error": "On alloys and other crystals with few anions or none in our tests, it missed measured formation enthalpies by 0.05 eV per atom and volumes by 1.5% on average. Its competing phases and elements may have used any of our builds. Put on one zero, their energies agreed within 0.13 meV per atom in nine of ten, but about one magnetic run in fifty ended in another state."}, "notes": ["A learned potential took the relaxation's first steps, and DFT finished it. No distortion of lower symmetry was looked for, except any that an order of spins or orbitals brings, so the crystal may be unstable against one.", "The hull is built from a list of measured and predicted phases of these elements, in the same method. Most of those were relaxed by a learned potential and then loosely by DFT, which in a few left the potential's cell as it was.", "In our tests the cohesive energies of 22 transition metals missed by 0.4 eV per atom on average, and a compound carries its elements' errors in proportion.", "The states at the Fermi level are averaged over about 0.1 eV.", "A label such as Nb1 counts that element's sites, in the structure's order.", "The formation energy is relative to ω-Zr (lower in r²SCAN than its usual form), ω-Ti (lower in r²SCAN than its usual form) and bcc Nb.", "Our list of phases has no other structure of this formula, so none was compared."], "values": {"formation_energy_eV_per_atom": 0.034, "energy_above_hull_meV_per_atom": 34, "cohesive_energy_eV_per_atom": 6.24, "band_gap_eV": 0.0, "states_at_fermi_level_per_eV_per_atom": 1.48, "unenhanced_sommerfeld_coefficient_mJ_per_K2_per_mol_of_atoms": 3.48, "density_g_per_cm3": 8.2, "volume_Å3_per_atom": 18.23, "magnetic_order": "none", "dimensions_of_bonding": 3, "is_polar": false, "nearest_neighbours_Å": {"Nb–Nb": 2.77, "Ti–Nb": 2.89, "Zr–Nb": 2.89}, "neighbours": {"Zr": "12 Nb (4 at 2.89, 4 at 2.93 and 4 at 3.31 Å) and 2 Ti at 3.32 Å", "Ti": "12 Nb (4 at 2.89, 4 at 2.91 and 4 at 3.28 Å) and 2 Zr at 3.32 Å", "Nb1, Nb2 and Nb4": "14 Nb (8 at 2.77 to 2.89 and 6 at 3.25 to 3.35 Å)", "Nb3": "10 Nb (4 at 2.83, 2 at 3.32 and 4 at 3.38 Å), 2 Zr at 2.89 Å and 2 Ti at 2.89 Å", "Nb5": "12 Nb (8 at 2.83 to 2.92 and 4 at 3.32 to 3.35 Å), 1 Ti at 3.28 Å and 1 Zr at 3.31 Å", "Nb6": "12 Nb at 2.77 to 3.38 Å, 1 Ti at 2.91 Å and 1 Zr at 2.93 Å"}, "lowest_mixture_of_other_formulas": [{"formula": "Nb", "share_of_atoms": 0.875}, {"formula": "Ti", "share_of_atoms": 0.062}, {"formula": "Zr", "share_of_atoms": 0.062}], "energy_above_that_mixture_meV_per_atom": 34}, "structure": {"cell": {"a": 6.638, "b": 9.48, "c": 9.271}, "sites": [["Zr", "2a", 0, 0, 0], ["Ti", "2b", 0.5, 0, 0], ["Nb", "2c", 0.5, 0, 0.5], ["Nb", "2d", 0, 0, 0.5], ["Nb", "4e", 0.25, 0.25, 0], ["Nb", "4f", 0.25, 0.25, 0.5], ["Nb", "8n", 0, 0.2516, 0.247], ["Nb", "8o", 0.2528, 0, 0.2597]], "relaxed_in": "r²SCAN", "before_relaxation": {"source": "a calculated one from the Alexandria database", "space_group": "Cmmm", "cell": {"a": 6.624, "b": 9.524, "c": 9.344}, "sites": [["Zr", "2a", 0, 0, 0], ["Ti", "2b", 0.5, 0, 0], ["Nb", "2c", 0.5, 0, 0.5], ["Nb", "2d", 0, 0, 0.5], ["Nb", "4e", 0.25, 0.25, 0], ["Nb", "4f", 0.25, 0.25, 0.5], ["Nb", "8n", 0, 0.2514, 0.2472], ["Nb", "8o", 0.2527, 0, 0.2585]]}}, "notes_on_the_results": {"notes": ["No lower state came from starting with parallel or opposed spins. The first, coarse run had moments, which died in the relaxation."]}, "run_times": {"relaxation_and_ground_state": ["The learned potential PET-MAD, first guess at the structure, which DFT may not use (16 atoms): 10 s on 4 vCPUs (Intel Xeon).", "r²SCAN single point, 3 runs (16 atoms): from 15 s (120 k-points, light settings) to 32 s (32 k-points, spin-polarised) on 4 vCPUs (Intel Xeon), summing to 64 s.", "r²SCAN single point, 17 runs: from 8 s (16 atoms, 108 k-points, spin-polarised, light settings) to 45 s (32 atoms, 54 k-points, spin-polarised, light settings) on 16 vCPUs, summing to 5.0 min.", "r²SCAN relaxation, 3 runs (16 atoms, 6 steps): from 24 s (144 k-points, spin-polarised) to 32 s (768 k-points) on 16 vCPUs (AMD EPYC), summing to 81 s.", "r²SCAN single point with band energies (16 atoms, 144 k-points, bands at 140 k-points): 39 s on 16 vCPUs (Intel Xeon).", "Together these used 1.9 vCPU-hours."]}}